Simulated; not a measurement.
{"formula": "CrP2O6", "space_group": "C2/c", "property": "dielectric response", "method": {"name": "r²SCAN+U (U = 1 eV on Cr) finite displacements for the vibrations and the Born charges, by forces and Berry phases, and HSE06 perturbation theory for the electronic permittivity, at 0 K, in its magnetic order", "program": "dft", "known_error": "In our tests of this method on magnetic insulators in which HSE06 gave a value, most of them with a U, the electronic permittivity was typically 5% from the measured one (12 crystals, whose mean errors reached 10%), and the static one typically 7% (15, many measured at room temperature, whose mean errors reached 21%)."}, "notes": ["Perturbation theory here doesn't take r²SCAN with spin, so the electronic permittivity is HSE06's, on the same structure.", "The indices and the reflectance, at normal incidence, hold well below the gap and above the vibrations, and the polarisability is by Clausius and Mossotti's relation. A single permittivity is a mean over directions, and the single index and the reflectance follow from the mean electronic permittivity. The principal indices are listed lowest first, and the birefringence is their spread.", "Tensors have x along a and y in the plane of a and b, and a Born tensor is that of the atom at its site's listed position, with a row for each direction of the field. An element's sites are numbered in the structure's order.", "The listed frequencies are harmonic, at Γ and transverse, with each degenerate set given once. Stability away from Γ wasn't calculated.", "The remaining notes are on the crystal's structure and ground state.", "In our tests on oxides, the gap in r²SCAN with a U missed measured ones by 0.5 eV on average, and was about as often too wide as too narrow.", "r²SCAN+U can choose the wrong magnetic order, or give one to a crystal that really has none."], "structure": {"cell": {"a": 10.193, "b": 9.018, "c": 4.966, "beta": 109.51}, "sites": [["Cr", "4e", 0, 0.1118, 0.25], ["P", "8f", 0.2154, 0.4083, 0.2352], ["O", "8f", 0.1277, 0.0796, 0.658], ["O", "8f", 0.1509, 0.2598, 0.1846], ["O", "8f", 0.1558, 0.4958, 0.4508]], "relaxed_in": "r²SCAN+U (U = 1 eV on Cr)", "starting_structure": "a calculated one from the Materials Project"}, "values": {"static_permittivity": 6.01, "electronic_permittivity": 2.74, "ionic_permittivity": 3.27, "refractive_index": 1.66, "principal_refractive_indices": [1.644, 1.659, 1.662], "birefringence": 0.018, "reflectance_below_the_gap": 0.061, "electronic_polarisability_Å3_per_formula_unit": 9.43, "static_permittivity_tensor": [[5.24, 0, -0.39], [0, 6.21, 0], [-0.39, 0, 6.58]], "electronic_permittivity_tensor": [[2.72, 0, 0.03], [0, 2.76, 0], [0.03, 0, 2.73]], "born_charges_e": [{"site": "Cr", "mean": 2.36, "tensor": [[2.55, 0, 0.4], [0, 2.22, 0], [0.34, 0, 2.32]]}, {"site": "P", "mean": 3.8, "tensor": [[3.44, 0.55, -0.23], [-0.01, 3.8, 0.08], [-0.13, 0.13, 4.16]]}, {"site": "O1", "mean": -1.64, "tensor": [[-2.02, -0.35, -0.53], [-0.23, -1.19, 0.14], [-0.45, 0.13, -1.72]]}, {"site": "O2", "mean": -1.53, "tensor": [[-1.43, -0.69, 0.02], [-0.59, -2.09, -0.09], [-0.05, -0.19, -1.08]]}, {"site": "O3", "mean": -1.81, "tensor": [[-1.27, 0.44, 0.54], [0.33, -1.63, -0.99], [0.46, -1.17, -2.52]]}], "infrared_active_frequencies_cm-1": [94, 104, 170, 228, 239, 270, 303, 327, 358, 378, 396, 468, 469, 498, 531, 570, 687, 768, 886, 1032, 1064, 1086, 1257, 1262], "permittivity_that_each_adds": [0.14, 0.43, 0.04, 0.17, 0.11, 0.42, 0.03, 0.08, 0.0, 0.0, 0.13, 0.03, 0.72, 0.2, 0.02, 0.01, 0.05, 0.0, 0.3, 0.05, 0.05, 0.13, 0.1, 0.07], "other_optical_frequencies_cm-1": [82, 89, 132, 151, 175, 196, 203, 244, 251, 305, 342, 358, 364, 385, 463, 488, 545, 557, 568, 704, 767, 887, 1002, 1075, 1145, 1239, 1246], "highest_polar_longitudinal_frequency_cm-1": 1340}, "ground_state": {"method": "r²SCAN+U", "program": "dft", "energy_above_hull_meV_per_atom": 79, "magnetic_order": "antiferromagnetic"}, "notes_on_the_results": {"notes": ["Of the 3.27 that the ions add to the mean permittivity, 0.72 comes from the vibration at 469 cm⁻¹ (kinetic energy 67% O and 26% P), 0.43 from that at 104 cm⁻¹ (61% O, 28% Cr and 11% P) and 0.42 from that at 270 cm⁻¹ (52% Cr and 44% O). The lowest vibration that adds 0.1 or more is at 94 cm⁻¹ (92% O), and adds 0.14. The polar vibrations' mean frequency, weighted by what each adds and taken over inverse squares, is 209 cm⁻¹.", "The lowest optical vibration's kinetic energy is 75% O and 23% P, and the highest one's 57% O and 42% P.", "The structure's symmetry forbids piezoelectricity.", "For comparison, the crystal was relaxed again and calculated wholly in PBEsol, with a U of 2.8 eV on Cr. Its volume there is 0.6% larger. Its gap on the k-mesh is then 1.63 eV. That gives a mean electronic permittivity of 3.06 and a static one of 6.57, with the lowest vibration at 78 cm⁻¹. That relaxation, and any run in PBEsol with phonons or Berry phases, count in this record's times, but not in its values.", "The remaining notes are on the crystal's structure and ground state.", "Another structure of this formula, one from the Materials Project in space group C2/c too but with its atoms arranged differently, lies 28 meV per atom below the crystal."]}, "run_times": {"this_property": ["r²SCAN+U finite-difference Γ-point phonons with their ground state (18 atoms, 75 k-points, spin-polarised): 7.6 min on 16 vCPUs (AMD EPYC).", "r²SCAN+U single point with Berry-phase polarisation, 28 runs (18 atoms, 150 k-points, spin-polarised): 15 to 80 s each on 16 vCPUs, summing to 15 min.", "HSE06 single point (18 atoms, 24 k-points, spin-polarised): 2.4 min on 16 vCPUs (AMD EPYC).", "HSE06 DFPT permittivity and Born charges with their ground state (18 atoms, 24 k-points, further k-points of its own for the field's response, spin-polarised): 6.2 min on 32 vCPUs (Intel Xeon).", "PBEsol+U single point, 4 runs (18 atoms, spin-polarised): from 7 s (24 k-points, light settings) to 28 s (45 k-points) on 4 vCPUs, summing to 57 s.", "PBEsol+U single point (18 atoms, 196 k-points, spin-polarised): 22 s on 16 vCPUs (Intel Xeon).", "PBEsol+U search for the lowest filling of the orbitals, 2 runs (18 atoms, 12 k-points, spin-polarised, light settings): 6 to 18 s each on 4 vCPUs (AMD EPYC).", "PBEsol+U relaxation (18 atoms, 45 k-points, spin-polarised, 7 steps): 11 s on 16 vCPUs (AMD EPYC).", "PBEsol+U single point with band energies, 2 runs (18 atoms, 196 k-points, spin-polarised): 15 s (bands at 31 k-points) and 41 s (bands at 106 k-points) on 16 vCPUs.", "PBEsol+U DFPT Γ-point phonons, permittivity and Born charges with their ground state (18 atoms, 75 k-points, further k-points of its own for the field's response, spin-polarised): 75 s on 16 vCPUs (AMD EPYC).", "Together these used 11 vCPU-hours."]}}